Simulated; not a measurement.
{"formula": "Mg5Pd4In4", "space_group": "I4/m", "property": "Bader charges", "method": {"name": "r²SCAN, with Bader's analysis of the density", "program": "our DFT code", "known_error": "In our tests on over 100 crystals, our DFT code's and VASP's mean charges of an element differed by 0.01 e in the median, and by about 0.3 e at most, in perchlorates, where our DFT code's match a calculation with all the electrons."}, "notes": ["A Bader charge is not an oxidation state: in a salt it's usually smaller, and in an alloy it also counts how the atoms share the space.", "Our own script averages the atoms' charges, and gives any maximum of the density on a bond between two like atoms of a non-metal or metalloid to those atoms.", "Electrons between the atoms, as in an electride, count as an atom's unless the density has a maximum there."], "caution": "The crystal's structure or ground state is in some doubt; see the notes after the results.", "structure": {"cell": {"a": 10.586, "c": 4.482}, "sites": [["Mg", "2a", 0, 0, 0], ["Mg", "8h", 0.3123, 0.4101, 0], ["Pd", "8h", 0.0903, 0.231, 0], ["In", "8h", 0.1266, 0.6351, 0]], "relaxed_in": "r²SCAN", "starting_structure": "a calculated one from the Alexandria database"}, "values": {"mean_charges_e": {"Mg": 1.51, "Pd": -1.9, "In": 0.01}, "mean_basin_volumes_Å3": {"Mg": 6.8, "Pd": 30.1, "In": 24.2}}, "ground_state": {"method": "r²SCAN", "program": "our DFT code", "energy_above_hull_meV_per_atom": 56, "magnetic_order": "none"}, "notes_on_the_results": {"notes": ["The remaining notes are on the crystal's structure and ground state.", "The crystal's relaxation moved far from the starting structure."]}, "run_times": {"this_property": ["Our DFT code, r²SCAN single point with Bader charges (13 atoms, 375 k-points): 18 s on 16 vCPUs (Intel Xeon)."]}}